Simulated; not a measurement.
{"fragment": "H", "formula": "H", "covered_by": "Ta*, 25 in the cell, or 17.9 a nm²", "face": "Al₃Ta(110)", "about": "Part of a network of reactions for the thermal atomic layer deposition of Al3Ta on itself. The slab was cut from the crystal at rev-vdW-DF2's lattice (a = 3.846, c = 8.550 Å), and is 8.1 Å thick, with its lowest 57% of atoms held and Al outermost. In rev-vdW-DF2 it had the lowest surface energy of 23 endings of 9 low-index faces that aren't polar, each in its smallest cell, at chemical potentials midway between those of the film's equilibria with its two neighbouring solids. In rev-vdW-DF2's tests of this slab with Cl, CO and an adatom, a finer k-mesh than the energies' moved an energy of adsorption by up to 0.01 eV (0.7%), a wider cell (where the site was the same) by 0.01 eV (0.6%), and more held layers by 0.04 eV (2.3%), where the percentages are of those energies' mean size.", "method": "Plane-wave PAW DFT in our DFT code. rev-vdW-DF2 made the structures and vibrations, from starts that learned potentials proposed, and r²SCAN+rVV10, optB88-vdW and RPBE are single points on those structures. optB88-vdW is close kin to rev-vdW-DF2, so their agreement shows little. RPBE has no dispersion, so it binds large fragments too weakly, to the slab and to each other. A star marks what is adsorbed. Energies are electronic, with no zero-point energy unless they say so. PET-MAD ran with D3 dispersion. The slab is Al66Ta18, with its lowest 48 atoms held, in a cell of 1.40 nm² by 25 Å, with a dipole correction. Its k-mesh is 2×2 shifted for structures and 3×3 for energies, which are extrapolated from a Gaussian smearing of 0.2 eV. Each energy had a search for lower electronic states. rev-vdW-DF2's also tested for a magnet, and the other methods have spin only where it found one. In a bond or a structure the slab's atoms are marked (s) and the layer's (l), and z is from the slab's highest atom under the layer alone. Atoms count as bonded within 1.22 times the sum of their covalent radii plus 0.1 Å, and hollows of different stacking aren't told apart. Wavenumbers are with the slab held still, so by the reduced mass the stretch of a bond to one of its atoms is too low, by up to about half where that atom is much the lighter. The layer is held still too, so the stretch of a heavy atom's bond to one of its light atoms can be several times too low. The layer serves as the surface. Its atoms stay near their places in the lowest arrangement found in which all touch the slab, and none of the slab's moves by over about 1.8 Å. Each energy is taken against that layer alone. Whatever the equation names is added to the whole layer. Whether such a layer would form, or last at a process's temperature, isn't tested here.", "the_layer_alone_in_rev-vdW-DF2": {"copies_by_their_bonds": {"Ta to 1 Al": 11, "Ta to 4 Al and 1 Ta": 6, "Ta to 5 Al": 6, "Ta to 2 Al": 2}, "contacts_of_bonding_length_between_copies": {"Ta–Ta": 77}, "it_rebuilds_the_face": "It moves atoms of the slab by up to about 1.1 Å."}, "known_errors": ["Against 9 binding energies of H, O and small molecules on Ru, Rh and Ir, derived from measurements, the mean absolute error was 0.33 eV (29% of the mean size) in rev-vdW-DF2, 0.49 (43%) in r²SCAN+rVV10, 0.33 (29%) in optB88-vdW and 0.29 (25%) in RPBE. In rev-vdW-DF2, all of them were too strong. RPBE's error is mostly that of NH₃ and two alkanes, which it binds too weakly or not at all. In rev-vdW-DF2, 7 differences between them of over 0.2 eV (0.61 on average) were 25% off, and 100% had the right sign. So rev-vdW-DF2 missed our pass mark (0.2 eV and 25%, with differences under 50% off and 85% right in sign). Trends between faces are barely tested. No measured case had a halogen, a precursor or a large ligand, or was on Mo or a compound.", "That check is of clean faces. Among spectators only two values were checked, water's binding among O on Ru and CO's barrier to burning among O on Rh (with 0.44 of a layer, against the measured 0.5), and the mean absolute error was 0.18 eV (20% of the mean size) in rev-vdW-DF2, 0.33 (37%) in r²SCAN+rVV10, 0.18 (21%) in optB88-vdW and 0.27 (30%) in RPBE. These are too few for a pass.", "A lower arrangement may exist. A fragment that is no step's reactant has seldom had such a start.", "Of 161 random states and tops on covered faces, a search twice as long from another seed found one lower by over 0.1 eV for 29 (18%), by 1.12 eV at most, and only a higher one for 25. It found one for 1 of the 2 that had none.", "In 14 random cases with no spin in the narrower cells, VASP's r²SCAN+rVV10 gave the saddles' heights over their two ends within 0.008 eV of this program's on average (1.0% of their mean size), and 0.04 eV at worst."], "search": "The learned potential PET-MAD relaxed 32 starts. Another learned potential relaxed the lowest again, with more starts. DFT relaxed 5 of the proposed structures.", "reaction": "0.5 H2(g) → H*", "its_energy_eV": {"covered": {"rev-vdW-DF2": -1.12, "r²SCAN+rVV10": -1.33, "optB88-vdW": -1.11, "RPBE": -1.06, "range": "0.27 eV, 23% of their mean size (0.22 eV without RPBE)", "signs": "agree"}, "clean": {"rev-vdW-DF2": 0.06, "r²SCAN+rVV10": 0.05, "optB88-vdW": 0.05, "RPBE": 0.14}}, "rise_from_the_clean_face_eV": {"rev-vdW-DF2": -1.18, "r²SCAN+rVV10": -1.38, "optB88-vdW": -1.16, "RPBE": -1.2, "range": "0.22 eV, 18% of their mean size (0.22 eV without RPBE)", "signs": "agree"}, "in_rev-vdW-DF2": {"bonded": "H to 2 Ta", "bonded_on_the_clean_face": "H to 2 Al", "bonds_to_the_slab_Å": {"H1–Ta(l)": [1.96, 1.97]}, "bader_charge_e": -0.55, "work_function_eV": {"the_layer_alone": 4.11, "with_it": 4.17}, "wavenumbers_cm-1": "535 1104 1293", "structure_Å": "H1 0.00 0.00 3.37; Ta(l) 1.30 0.00 1.91; Ta(l) -1.34 -0.12 1.93"}, "run_times": ["a search for a fragment's layers with the learned potential PET-MAD (114 atoms): 4,065 s on 16 vCPUs (AMD EPYC).", "anneals by molecular dynamics, and relaxations with a learned potential, and not DFT (109 atoms): 120 s on one shared H100.", "relaxations with a learned potential, and not DFT, 2 runs (109 to 110 atoms): 1 to 5 s each on one shared H100.", "rev-vdW-DF2 relaxation of a slab in our DFT code, 6 runs (109 to 110 atoms): 379 to 1,155 s each on 16 vCPUs (AMD EPYC, Intel Xeon).", "rev-vdW-DF2 single point on a slab in our DFT code, with a search for lower electronic states, 3 runs (109 to 110 atoms): 117 to 1,091 s each on 16 vCPUs (AMD EPYC, Intel Xeon).", "a search for a fragment's poses with the learned potential PET-MAD (110 atoms): 141 s on 16 vCPUs (Intel Xeon).", "r²SCAN+rVV10 single point on a slab in our DFT code, with a search for lower electronic states, 2 runs (109 to 110 atoms): 439 to 597 s each on 16 vCPUs (AMD EPYC, Intel Xeon).", "optB88-vdW single point on a slab in our DFT code, with a search for lower electronic states, 2 runs (109 to 110 atoms): 156 to 366 s each on 16 vCPUs (AMD EPYC, Intel Xeon).", "RPBE single point on a slab in our DFT code, with a search for lower electronic states, 2 runs (109 to 110 atoms): 93 to 118 s each on 16 vCPUs (AMD EPYC, Intel Xeon).", "rev-vdW-DF2 force constants of an adsorbate by finite differences in our DFT code (110 atoms): 157 s on 16 vCPUs (AMD EPYC)."]}